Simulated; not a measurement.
{"formula": "GaNbVO6", "space_group": "P4_2nm", "property": "effective masses", "method": {"name": "r²SCAN+U without spin–orbit coupling or phonons, as the bare bands' conductivity masses, averaged over each edge's carriers at 300 K", "program": "The DFT code and BoltzTraP2 26.3.1"}, "notes": ["A carrier's mass is the harmonic mean over directions.", "The distance to the next band is the least at one k-point, among the states within 0.1 eV of the edge.", "The moments are held in their order, which a real crystal may have lost at 300 K. Another order, even of nearly the same energy, can halve or double a heavy mass.", "Values are capped at 50 mₑ. A heavier mass is only rough, and the interpolation's noise can make it far too light.", "These masses can depend strongly on the U, and with the same U two codes differed by a quarter in one of our tests. Real carriers in such a crystal may hop as small polarons, which are left out.", "The remaining notes are on the crystal's structure and ground state.", "r²SCAN+U can choose the wrong magnetic order, or give one to a crystal that really has none.", "A U can give moments to a compound with one d electron that really has none, as it does the metal SrVO₃, and VO₂, whose ions really pair."], "caution": "Some of these results are doubtful; see the notes after them.", "values": {"electron_mass_mₑ": 3.5, "electron_masses_by_direction_mₑ": {"in the ab plane": 3.2, "along c": 4.6}, "electron_density_of_states_mass_mₑ": 6.2, "effective_density_of_conduction_states_at_300_K_per_cm3": 3.9e+20, "distance_to_the_next_conduction_band_of_its_spin_eV": 0.0, "hole_mass_mₑ": 15, "hole_masses_by_direction_mₑ": {"in the ab plane": 10, "along c": "over 50"}, "hole_density_of_states_mass_mₑ": 19, "effective_density_of_valence_states_at_300_K_per_cm3": 2.1e+21, "distance_to_the_next_valence_band_of_its_spin_eV": 0.0}, "structure": {"cell": {"a": 4.574, "c": 9.017}, "sites": [["Ga", "2a", 0, 0, 0], ["Nb", "2a", 0, 0, 0.3384], ["V", "2a", 0, 0, 0.6692], ["O", "4c", 0.194, 0.194, 0.8304], ["O", "4c", 0.1981, 0.1981, 0.4992], ["O", "4c", 0.2065, 0.2065, 0.1662]], "relaxed_in": "r²SCAN+U (U = 1 eV on V)", "starting_structure": "a calculated one from the Alexandria database"}, "ground_state": {"method": "r²SCAN+U", "program": "dft", "energy_above_hull_meV_per_atom": 31, "magnetic_order": "antiferromagnetic"}, "notes_on_the_results": {"notes": ["Holes: 10.5 mₑ in the ab plane and 69 along c, with a harmonic mean of 14.6. Their density-of-states mass, with all bands and valleys, is 19.3 mₑ. Two bands of one spin meet at the edge.", "The gap of these bands, 1.47 eV, is well under HSE06's, 3.02, but HSE06 can overstate the gaps of such compounds, so either may be the nearer.", "The magnetic cell is twice as large as the crystal's primitive cell. That folds the bands, so the next band can be the same one, brought from another wavevector."], "on_the_method": {"known_error": "We have no test on magnets or on bands as narrow as its electrons' and holes', whose masses depend strongly on the functional and the U, and whose real carriers often hop as small polarons."}}, "run_times": {"this_property": ["r²SCAN+U single point with band energies, 7 runs (36 atoms, 100 k-points, spin-polarised): from 24 s (bands at 2 k-points) to 4.7 min (bands at 320 k-points) on 16 vCPUs (AMD EPYC), summing to 14 min.", "BoltzTraP2, band interpolation and Boltzmann transport (36 atoms, 14 bands, 181 irreducible k-points): 15 s on 4 vCPUs (AMD EPYC).", "Together these used 3.8 vCPU-hours."]}}